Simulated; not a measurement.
{"formula": "MgZrO3", "space_group": "Pnma", "property": "refractive index and optical absorption", "method": {"name": "r²SCAN by independent particles, moved to HSE06's gap, without excitons, local fields, phonons or spin–orbit coupling", "program": "dft", "known_error": "In our tests on 54 crystals with direct gaps over 1.2 eV, it missed the refractive index measured below the gap by 3% on average, while Abbe numbers were about a quarter too high, and absorption near the edge was often only half the measured."}, "notes": ["The remaining notes are on the crystal's structure and ground state.", "The gap in r²SCAN is typically 20 to 30% too narrow, by our tests."], "caution": "The crystal's structure or ground state is in some doubt; see the notes after the results.", "structure": {"cell": {"a": 5.48, "b": 7.848, "c": 5.328}, "sites": [["Mg", "4c", 0.0369, 0.25, 0.4952], ["Zr", "4a", 0, 0, 0], ["O", "4c", 0.4136, 0.25, 0.3671], ["O", "8d", 0.1727, 0.5715, 0.3324]], "relaxed_in": "r²SCAN", "starting_structure": "a calculated one from the Open Quantum Materials Database"}, "values": {"refractive_index_at_long_wavelengths": 1.97, "electronic_permittivity": 3.9, "refractive_index_at_589_nm": 2.01, "refractive_index_at_589_nm_by_polarisation": {"along a": 2.02, "along b": 1.98, "along c": 2.02}, "birefringence_at_long_wavelengths": 0.038, "birefringence_at_589_nm": 0.042, "abbe_number": 39, "onset_of_direct_absorption_at_1_per_μm_eV": 5.82, "onset_above_band_gap_eV": 0.17, "onset_of_direct_absorption_at_10_per_μm_eV": 6.09, "direct_absorption_at_589_nm_per_μm": 0, "efficiency_of_an_ideal_solar_cell_0.5_μm_thick_by_direct_absorption_percent": 0.0}, "ground_state": {"method": "r²SCAN", "program": "dft", "energy_above_hull_meV_per_atom": 131, "magnetic_order": "none"}, "notes_on_the_results": {"notes": ["Every transition is moved up by 1.08 eV, which makes the least direct gap 5.65 eV, as in HSE06. That is also its band gap.", "The transition across r²SCAN's least direct gap, at Γ, is weak: its Kane energy 2|p|²/m is 0.53 eV, as a mean over polarisations (1.6 along a, 0.00 along b and 0.00 along c). The first transition at that point whose mean Kane energy is 1 eV or more lies 0.19 eV higher.", "Some polarisation reaches 1 per μm at 5.69 eV, and at 6.07 eV all of them do, a spread of 0.39 eV. By axis, it is first reached at 5.69 eV along a, 6.07 eV along b and 5.84 eV along c.", "Up to 13 eV, the mean ε₂, smoothed by 0.1 eV, has peaks of 7.3 at 7.7 eV and 4.5 at 11.3 eV.", "The onsets share the error of HSE06's gap. In our tests on crystals other than halides to which it gave 4 to 6 eV, HSE06 missed 14 measured band gaps by 0.4 eV on average, nearly always too narrow, and 28 edges of absorption by as much, either way.", "The remaining notes are on the crystal's structure and ground state.", "Another structure of this formula, one from Alexandria in space group R3c, lies 84 meV per atom below the crystal."]}, "run_times": {"this_property": ["HSE06 single point with band energies (20 atoms, 24 k-points, bands at 5 k-points): 16 s on 16 vCPUs (AMD EPYC).", "r²SCAN single point with independent-particle optics (20 atoms, 72 k-points, 36-point k-mesh for the optics, 153 bands, k·p interpolation between the k-points): 2.0 min on 4 vCPUs (AMD EPYC).", "r²SCAN single point with independent-particle optics (20 atoms, 72 k-points, 1 k-point for the optics, 55 empty bands): 15 s on 4 vCPUs (AMD EPYC).", "Together these used 13 vCPU-minutes."]}}